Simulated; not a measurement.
{"formula": "MgO", "space_group": "Ibam", "property": "electric field gradients and quadrupole couplings", "method": {"name": "r²SCAN", "program": "dft", "known_error": "In our tests on 74 crystals, 83 quadrupole couplings of various elements lay typically 10% from the measured ones, and within 25% four times in five, though small ones can be far off."}, "notes": ["The gradients are for atoms at rest. Vzz is the tensor's principal value of largest size. A coupling is the size of eQVzz/h, for the isotope's tabulated quadrupole moment Q (Stone, IAEA, INDC(NDS)-0833, 2021). A site's number counts its element's sites in the structure's order.", "The remaining notes are on the crystal's structure and ground state.", "The gap in r²SCAN is typically 20 to 30% too narrow, by our tests."], "values": {"sites": {"Mg1": {"Vzz_1e21_V_per_m2": 0.23, "asymmetry": 0.54, "Vzz_axis": "towards a neighbouring O", "isotope": "25Mg", "quadrupole_coupling_size_MHz": 1.12, "highest_NQR_line_MHz": 0.318}, "Mg2": {"Vzz_1e21_V_per_m2": 2.24, "asymmetry": 0.46, "Vzz_axis": "at 86° to its shortest bond (to O)", "isotope": "25Mg", "quadrupole_coupling_size_MHz": 10.8, "highest_NQR_line_MHz": 3.11}, "O1": {"Vzz_1e21_V_per_m2": -1.0, "asymmetry": 0.16, "isotope": "17O", "quadrupole_coupling_size_MHz": 0.616, "highest_NQR_line_MHz": 0.184}, "O2": {"Vzz_1e21_V_per_m2": 1.32, "asymmetry": 0.5, "isotope": "17O", "quadrupole_coupling_size_MHz": 0.817, "highest_NQR_line_MHz": 0.235}}}, "structure": {"cell": {"a": 6.121, "b": 14.406, "c": 4.159}, "sites": [["Mg", "8j", 0.1642, 0.1899, 0], ["Mg", "8j", 0.1662, 0.4293, 0], ["O", "8j", 0.1649, 0.8099, 0], ["O", "8j", 0.1703, 0.5706, 0]], "relaxed_in": "r²SCAN", "starting_structure": "a calculated one from the Alexandria database"}, "ground_state": {"method": "r²SCAN", "program": "dft", "energy_above_hull_meV_per_atom": 105, "magnetic_order": "none"}, "notes_on_the_results": {"notes": ["The remaining notes are on the crystal's structure and ground state.", "The crystal lies 105 meV per atom above another structure of this formula, a measured one (COD 9006768) in space group Fm-3m."]}, "run_times": {"this_property": ["r²SCAN single point with electric field gradients (16 atoms, 240 k-points): 13 s on 4 vCPUs (AMD EPYC)."]}}